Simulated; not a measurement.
{"material": "amorphous SiO₂/largely crystalline HfO₂ with an oxide layer of 75% Mo and 25% V", "family": "dipole layers between amorphous silica and largely crystalline hafnia", "design": {"dopant": "V", "codopant": "Mo", "share": 75}, "added_cations_1e14_per_cm2": {"Mo": 5.44, "V": 1.81}, "method": "Learned potentials made this structure. NEP89 quenched the two films, and PET-MAD relaxed them, and then, with every mass set to 25 u, melted the middle of the stack at 5000 K, held it at 3200 K for 4.5 ps, cooled it to 1400 K in 9 ps and then to 100 K, and relaxed it. r²SCAN at 500 eV (PAW, Γ point, dipole correction) then relaxed it for up to 12 steps, towards 0.12 eV/Å. Atoms tagged 0 stayed where the potentials put them, and those tagged 2 moved as one body. The undoped stacks' and crystalline oxides' values were calculated beforehand in the DFT code, with the same PAW files. A threshold shift is the vacuum step of a blank, which is the same stack with a layer of HfO₂, less this stack's.", "check_against_measurements": "This method missed its check: for six elements, differences between mean shifts were 0.32 V off, where 0.25 was allowed and predicting no change gives 0.44. That supports a large change's direction, and not its size. The other quantities are unchecked. No measured shift was compared for Mo. No measured shift was compared for V.", "limits": "There is no silicon channel, gate metal or fixed charge, and the layer was put at the interface by hand. The potentials have no explicit long-range electrostatics. PET-MAD's energies favour large dipoles more than r²SCAN's do, so it probably exaggerates differences between layers. The slab's free faces can set its gap. The melt's height is fixed by an assumed volume for each oxide, which the added thickness mostly repeats.", "note": "This is one small glass. Its step scatters from glass to glass by 0.6 to 1.2 V, depending on the layer, so only the mean of many is a prediction. A state's shares are as the DFT code divides it among the atoms, and another division would give other shares.", "zero_of_the_shifts": "The blank only adds HfO₂ to HfO₂, which should shift nothing, yet its vacuum step lies 0.26 ± 0.05 V from that of the stack with no layer, for an unknown cause. So the zero of these shifts is unsure by about that much, and those from the blank were mostly more negative than the measured ones. This layer's mean shift is negative from the blank and positive from the stack with no layer, so the calculation doesn't show which way it moves a threshold.", "threshold_shift_of_all_cells_V": {"mean": -0.216, "standard_error": 0.086, "cells": 121, "mean_from_the_stack_with_no_layer": 0.033}, "r2SCAN": {"vacuum_step_hafnia_less_silica_eV": -0.161, "slab_gap_eV": 1.535, "highest_filled_state_shares": {"O": 0.96, "Si": 0.0, "Hf": 0.04, "Mo": 0.0, "V": 0.0}, "lowest_empty_state_shares": {"O": 0.35, "Si": 0.01, "Hf": 0.03, "Mo": 0.61, "V": 0.0}, "threshold_shift_V": -1.267, "largest_force_left_eV_per_angstrom": 0.115, "dopants": {"Mo": {"effective_coordination_number": 4.13, "oxygen_bond_angstrom": 1.797, "share_of_its_oxygens_on_Si": 0.12, "share_of_its_oxygens_on_Hf": 0.73}, "V": {"effective_coordination_number": 3.97, "oxygen_bond_angstrom": 1.711, "share_of_its_oxygens_on_Si": 0.0, "share_of_its_oxygens_on_Hf": 1.0}}, "Si_O_Si_bridges": 45, "oxygens_on_one_Si": 6, "O_O_bonds": 0}, "structure_from_the_learned_potentials": {"cell_angstrom": [10.5, 10.5, 31.0], "elements": "O Si Si Si O O O Si O O O Si Si O Si O Si Si Si O Si O O Si O O O Si Si O O O O O Si O O Si O O Si O O O O Si O O Si O O O O Si O Si O O O Si Si O O Si O O O O O O O O O O O O O O O Hf O O O Hf O O O Hf O O Hf O Hf O O O O Hf O O O Hf O O Hf O O Hf Hf Hf O O O Hf O Hf O O O O O Hf Hf Hf Hf O O O Hf Hf O O Hf O O O Hf Hf Hf O Hf O O O O O O O O O O Mo O O Mo O V O O O O O O Mo O O V Mo Mo O O Mo O O O", "tags": "0011110000011011100100011010011000111010011111001101010011111000110111101221211111121212122121112112222112212112212122121212211112221222112122211111111111111111111111111111111", "positions_angstrom": [[3.377, 3.662, 6.018], [4.443, 4.417, 7.002], [7.122, 6.442, 9.24], [3.714, 0.555, 12.335], [7.036, 6.095, 14.47], [9.089, 7.712, 14.868], [4.053, 10.207, 8.467], [3.452, 9.07, 7.464], [10.32, 10.194, 5.832], [0.429, 7.787, 7.115], [9.6, 4.135, 7.33], [2.553, 8.558, 13.518], [4.842, 0.376, 9.665], [0.727, 4.237, 5.374], [4.79, 3.484, 12.689], [4.515, 10.286, 11.132], [0.436, 7.553, 11.459], [1.226, 7.245, 8.464], [0.24, 4.218, 8.448], [0.613, 3.232, 12.276], [5.361, 7.169, 6.947], [0.87, 9.965, 8.287], [9.397, 2.346, 5.341], [8.044, 8.567, 11.464], [0.5, 1.444, 10.168], [4.699, 8.564, 6.56], [7.856, 2.293, 10.393], [9.644, 3.925, 5.743], [10.428, 0.563, 8.962], [3.498, 7.226, 13.684], [9.006, 10.478, 9.423], [4.219, 6.012, 6.879], [7.773, 5.666, 7.974], [6.551, 6.678, 5.954], [1.402, 2.29, 11.213], [4.256, 1.84, 9.744], [9.806, 3.979, 9.772], [0.819, 9.331, 6.787], [7.428, 1.084, 16.74], [2.749, 7.837, 8.302], [1.814, 3.294, 6.221], [7.777, 7.615, 10.157], [2.245, 1.132, 11.935], [3.53, 9.863, 13.394], [6.346, 8.291, 15.934], [3.241, 5.738, 14.287], [6.019, 4.172, 6.61], [0.948, 5.666, 8.56], [7.74, 0.665, 10.16], [6.408, 0.406, 9.294], [9.992, 1.498, 7.708], [9.589, 8.352, 11.876], [1.41, 1.772, 5.811], [3.833, 3.345, 9.94], [2.364, 9.515, 6.336], [7.235, 5.285, 6.464], [7.106, 8.024, 12.682], [2.274, 3.377, 10.384], [0.617, 7.759, 9.871], [10.251, 4.586, 12.5], [8.31, 3.871, 10.486], [4.112, 3.984, 8.527], [5.928, 7.349, 8.474], [10.37, 1.303, 6.127], [7.195, 5.038, 10.168], [1.598, 5.583, 14.359], [1.483, 3.366, 7.819], [7.644, 10.153, 11.431], [1.693, 8.252, 12.17], [8.715, 4.226, 12.03], [4.7, 3.965, 11.135], [8.346, 4.826, 5.348], [0.14, 8.549, 17.21], [3.422, 5.242, 23.841], [10.421, 10.491, 23.838], [8.832, 1.118, 22.013], [6.921, 7.769, 23.651], [3.224, 6.439, 19.325], [10.258, 1.129, 20.0], [1.816, 5.314, 20.342], [5.516, 6.39, 21.787], [1.235, 6.04, 17.088], [1.675, 1.284, 21.945], [10.422, 3.768, 25.227], [1.505, 6.463, 21.943], [8.67, 2.474, 25.598], [4.636, 2.854, 16.599], [1.672, 1.105, 24.121], [1.525, 3.821, 21.765], [5.171, 7.727, 25.607], [3.422, 3.767, 25.224], [2.711, 3.879, 18.199], [5.174, 1.104, 24.121], [0.727, 3.384, 16.088], [6.521, 7.308, 19.63], [6.064, 4.241, 19.065], [3.42, 2.516, 23.638], [6.555, 2.852, 17.719], [8.171, 8.132, 17.836], [1.676, 4.914, 25.658], [3.422, 10.489, 23.835], [8.672, 6.36, 24.138], [1.671, 2.474, 25.592], [8.492, 3.06, 18.366], [1.452, 9.776, 16.502], [8.672, 10.171, 25.655], [10.423, 5.244, 23.846], [7.009, 7.723, 21.552], [10.421, 9.024, 25.234], [7.714, 4.14, 14.37], [9.375, 5.5, 16.473], [5.172, 2.473, 25.593], [10.414, 2.52, 23.64], [5.114, 5.732, 19.872], [5.172, 4.913, 25.657], [10.456, 7.708, 21.509], [10.413, 7.771, 23.652], [8.669, 7.728, 25.613], [8.936, 9.07, 20.709], [6.92, 2.517, 23.639], [3.631, 9.805, 20.342], [8.671, 1.107, 24.124], [5.472, 0.326, 20.27], [5.174, 6.356, 24.135], [6.923, 3.766, 25.226], [8.743, 6.731, 21.988], [4.93, 1.497, 21.782], [1.464, 10.089, 18.725], [3.296, 2.703, 21.582], [3.422, 9.022, 25.23], [6.924, 5.242, 23.843], [1.673, 10.17, 25.652], [10.445, 2.621, 21.519], [5.171, 10.169, 25.653], [1.669, 7.728, 25.605], [8.674, 4.915, 25.659], [3.191, 6.783, 17.318], [9.905, 6.941, 17.928], [6.922, 9.022, 25.233], [0.426, 6.868, 19.684], [1.672, 6.357, 24.135], [6.923, 10.489, 23.838], [3.42, 7.767, 23.65], [8.594, 5.753, 19.108], [3.756, 5.685, 15.787], [9.79, 4.757, 14.073], [5.692, 9.545, 18.42], [7.83, 9.956, 14.462], [7.036, 3.833, 16.107], [10.175, 0.419, 15.91], [5.221, 6.654, 17.752], [0.438, 4.988, 15.718], [3.053, 8.639, 16.964], [8.574, 2.218, 14.362], [8.526, 0.772, 15.391], [8.734, 3.667, 21.119], [8.826, 0.304, 20.52], [4.475, 1.888, 12.857], [1.092, 9.375, 21.357], [5.023, 1.691, 18.717], [3.753, 4.467, 13.448], [0.295, 5.955, 11.836], [2.412, 1.182, 16.92], [3.44, 2.355, 17.784], [1.561, 8.924, 14.716], [6.281, 9.505, 21.41], [9.016, 4.184, 19.501], [2.01, 10.494, 20.295], [6.399, 8.087, 17.836], [3.745, 4.451, 20.774], [6.276, 3.678, 13.187], [7.457, 7.811, 14.498], [7.444, 0.822, 19.686], [0.26, 4.056, 19.615], [2.72, 1.773, 19.788]]}, "structure_after_r2SCAN": {"cell_angstrom": [10.5, 10.5, 31.0], "elements": "O Si Si Si O O O Si O O O Si Si O Si O Si Si Si O Si O O Si O O O Si Si O O O O O Si O O Si O O Si O O O O Si O O Si O O O O Si O Si O O O Si Si O O Si O O O O O O O O O O O O O O O Hf O O O Hf O O O Hf O O Hf O Hf O O O O Hf O O O Hf O O Hf O O Hf Hf Hf O O O Hf O Hf O O O O O Hf Hf Hf Hf O O O Hf Hf O O Hf O O O Hf Hf Hf O Hf O O O O O O O O O O Mo O O Mo O V O O O O O O Mo O O V Mo Mo O O Mo O O O", "tags": "0011110000011011100100011010011000111010011111001101010011111000110111101221211111121212122121112112222112212112212122121212211112221222112122211111111111111111111111111111111", "positions_angstrom": [[3.377, 3.662, 6.018], [4.443, 4.417, 7.002], [7.117, 6.41, 9.264], [3.719, 0.432, 12.344], [7.33, 5.76, 14.521], [9.408, 7.333, 14.873], [4.053, 10.207, 8.467], [3.452, 9.07, 7.464], [10.32, 10.194, 5.832], [0.429, 7.787, 7.115], [9.6, 4.135, 7.33], [2.653, 8.395, 13.639], [4.891, 0.319, 9.665], [0.727, 4.237, 5.374], [4.939, 3.328, 12.732], [4.503, 10.211, 11.105], [0.485, 7.461, 11.533], [1.226, 7.245, 8.464], [0.24, 4.218, 8.448], [0.685, 3.152, 12.274], [5.361, 7.169, 6.947], [0.87, 9.965, 8.287], [9.397, 2.346, 5.341], [8.056, 8.46, 11.586], [0.568, 1.453, 10.124], [4.699, 8.564, 6.56], [7.882, 2.22, 10.466], [9.644, 3.925, 5.743], [10.428, 0.563, 8.962], [3.621, 7.07, 13.737], [9.05, 10.455, 9.493], [4.219, 6.012, 6.879], [7.773, 5.666, 7.974], [6.551, 6.678, 5.954], [1.482, 2.225, 11.212], [4.426, 1.823, 9.697], [9.822, 3.937, 9.773], [0.819, 9.331, 6.787], [7.683, 0.719, 16.931], [2.749, 7.837, 8.302], [1.814, 3.294, 6.221], [7.718, 7.556, 10.251], [2.257, 1.013, 11.93], [3.56, 9.733, 13.395], [6.837, 7.823, 16.227], [3.437, 5.586, 14.38], [6.019, 4.172, 6.61], [0.948, 5.666, 8.56], [7.768, 0.582, 10.247], [6.466, 0.278, 9.344], [9.992, 1.498, 7.708], [9.626, 8.262, 11.887], [1.41, 1.772, 5.811], [3.966, 3.304, 9.962], [2.364, 9.515, 6.336], [7.235, 5.285, 6.464], [7.234, 7.886, 12.869], [2.419, 3.297, 10.44], [0.713, 7.695, 9.944], [10.304, 4.475, 12.581], [8.348, 3.808, 10.526], [4.112, 3.984, 8.527], [5.928, 7.349, 8.474], [10.37, 1.303, 6.127], [7.247, 4.985, 10.176], [1.804, 5.377, 14.542], [1.483, 3.366, 7.819], [7.67, 10.053, 11.512], [1.7, 8.126, 12.341], [8.776, 4.135, 12.076], [4.873, 3.85, 11.176], [8.346, 4.826, 5.348], [0.442, 8.038, 17.484], [3.819, 4.623, 24.186], [10.817, 9.872, 24.182], [9.209, 0.501, 22.362], [7.317, 7.15, 23.995], [3.563, 5.878, 19.586], [10.652, 0.541, 20.365], [2.179, 4.716, 20.632], [5.902, 5.824, 22.118], [1.571, 5.522, 17.292], [2.08, 0.69, 22.274], [10.818, 3.149, 25.571], [1.884, 5.838, 22.264], [9.066, 1.855, 25.943], [4.881, 2.459, 16.959], [2.068, 0.486, 24.465], [1.899, 3.22, 22.062], [5.567, 7.108, 25.951], [3.819, 3.147, 25.568], [2.949, 3.35, 18.608], [5.57, 0.484, 24.465], [0.972, 3.028, 16.084], [6.854, 6.767, 19.944], [6.396, 3.808, 19.312], [3.816, 1.896, 23.982], [6.83, 2.468, 17.926], [8.551, 7.573, 18.234], [2.072, 4.295, 26.002], [3.818, 9.869, 24.179], [9.068, 5.741, 24.482], [2.067, 1.855, 25.936], [8.77, 2.539, 18.631], [1.71, 9.337, 16.836], [9.068, 9.552, 25.999], [10.819, 4.625, 24.19], [7.394, 7.148, 21.899], [10.817, 8.404, 25.578], [7.883, 3.765, 14.522], [9.648, 5.153, 16.677], [5.568, 1.854, 25.937], [10.81, 1.9, 23.984], [5.423, 5.227, 20.207], [5.568, 4.294, 26.001], [10.855, 7.096, 21.86], [10.809, 7.152, 23.996], [9.065, 7.109, 25.957], [9.332, 8.463, 21.064], [7.317, 1.898, 23.983], [4.024, 9.249, 20.64], [9.067, 0.488, 24.468], [5.873, -0.217, 20.565], [5.57, 5.736, 24.479], [7.319, 3.147, 25.57], [9.129, 6.135, 22.32], [5.325, 0.927, 22.087], [1.826, 9.556, 19.06], [3.693, 2.137, 21.935], [3.818, 8.403, 25.574], [7.32, 4.623, 24.187], [2.069, 9.55, 25.996], [10.812, 2.032, 21.87], [5.567, 9.55, 25.997], [2.065, 7.108, 25.949], [9.07, 4.296, 26.003], [3.521, 6.322, 17.565], [10.278, 6.409, 18.253], [7.318, 8.402, 25.577], [0.817, 6.292, 19.998], [2.068, 5.738, 24.479], [7.319, 9.87, 24.182], [3.816, 7.148, 23.994], [8.998, 5.176, 19.435], [4.041, 5.502, 15.847], [9.937, 4.502, 14.183], [6.078, 9.02, 18.707], [8.163, 9.604, 14.691], [7.27, 3.497, 16.29], [10.432, 0.045, 16.239], [5.553, 6.183, 17.973], [0.674, 4.658, 15.846], [3.294, 8.16, 17.231], [8.854, 1.895, 14.59], [8.825, 0.432, 15.623], [9.088, 3.037, 21.441], [9.218, -0.303, 20.865], [4.496, 1.759, 12.852], [1.5, 8.763, 21.686], [5.413, 1.213, 19.007], [3.941, 4.352, 13.483], [0.332, 5.868, 11.945], [2.72, 0.713, 17.283], [3.743, 1.86, 18.174], [1.81, 8.704, 14.956], [6.668, 8.938, 21.69], [9.352, 3.587, 19.822], [2.392, 9.917, 20.64], [6.782, 7.545, 18.161], [4.127, 3.89, 21.106], [6.418, 3.363, 13.316], [7.755, 7.476, 14.645], [7.862, 0.221, 20.013], [0.589, 3.46, 19.926], [3.12, 1.217, 20.124]]}, "run_times": ["melt and quench of 2 cells with the learned potential PET-MAD, 64 runs (175 atoms): 3,344 to 6,126 s each on 4 vCPUs (AMD EPYC, Intel Xeon).", "r²SCAN relaxation, 128 runs (175 atoms): 108 to 1,922 s each on 16 vCPUs (AMD EPYC, Intel Xeon).", "HSE06 single point, 3 runs (175 atoms): 608 to 1,364 s each on 16 vCPUs (AMD EPYC, Intel Xeon)."]}